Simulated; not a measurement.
{"formula": "Pb2TeI2", "space_group": "P-3m1", "property": "refractive index and optical absorption", "method": {"name": "r²SCAN+rVV10 by independent particles, moved to HSE06's gap, without excitons, local fields, phonons or spin–orbit coupling", "program": "dft", "known_error": "In our test on PbTe, whose gap spin–orbit coupling nearly closes, this method falsely made it a solar cell of 28% efficiency."}, "notes": ["The onsets share the error of HSE06's gap. In our tests on ten halides of Tl or Pb, HSE06 without spin–orbit coupling missed the measured gap by 0.3 eV on average, either way.", "In our tests on five halides of Tl or Pb, HSE06's gap with the coupling was 0.4 to 1.0 eV narrower than the measured one.", "The remaining notes are on the crystal's structure and ground state.", "Without spin–orbit coupling, the gap in r²SCAN+rVV10 of a compound of Pb, Bi or Po can be far wider than the real one, as it is in PbTe and Bi₂Te₃.", "With spin–orbit coupling a gap in r²SCAN+rVV10 is usually too narrow, so it needn't be nearer the real one than the gap without."], "caution": "Some of these results are doubtful; see the notes after them.", "structure": {"cell": {"a": 4.573, "c": 10.83}, "sites": [["Pb", "2d", "1/3", "2/3", 0.1746], ["Te", "1a", 0, 0, 0], ["I", "2d", "1/3", "2/3", 0.6524]], "relaxed_in": "r²SCAN+rVV10", "starting_structure": "a calculated one, made by putting other elements into a structure from the Materials Project or the Crystallography Open Database and relaxing it with the learned potential PET-OMat"}, "values": {"refractive_index_at_long_wavelengths": 3.06, "electronic_permittivity": 9.33, "refractive_index_at_589_nm": 3.64, "refractive_index_at_589_nm_by_polarisation": {"across c": 3.7, "along c": 3.53}, "birefringence_at_long_wavelengths": 0.077, "birefringence_at_589_nm": 0.171, "abbe_number": null, "onset_of_direct_absorption_at_1_per_μm_eV": 2.39, "onset_above_band_gap_eV": 0.4, "onset_of_direct_absorption_at_10_per_μm_eV": 2.74, "direct_absorption_at_589_nm_per_μm": 0.21, "efficiency_of_an_ideal_solar_cell_0.5_μm_thick_by_direct_absorption_percent": 14.1}, "ground_state": {"method": "r²SCAN+rVV10", "program": "dft", "energy_above_hull_meV_per_atom": 8, "magnetic_order": "none"}, "notes_on_the_results": {"notes": ["Spin–orbit coupling takes much of HSE06's gap, so this spectrum, which lacks it, may be far from the real one.", "Every transition is moved up by 0.22 eV, which makes the least direct gap 2.00 eV, as in HSE06. That is also its band gap.", "The transition across r²SCAN+rVV10's least direct gap, at Γ, is weak: its Kane energy 2|p|²/m is 0.52 eV, as a mean over polarisations (0.00 across c and 1.6 along c). The first transition at that point whose mean Kane energy is 1 eV or more lies 0.66 eV higher.", "Direct absorption that is under 1 per μm, but can still matter in a thick piece, begins at the least direct gap of 2.00 eV.", "Some polarisation reaches 1 per μm at 2.26 eV, and at 2.43 eV all of them do, a spread of 0.18 eV. By axis, it is first reached at 2.43 eV across c and 2.26 eV along c.", "Up to 9 eV, the mean ε₂, smoothed by 0.1 eV, has peaks of 35 at 3.6 eV and 4.7 at 7.6 eV.", "Light of 589 nm lies above the direct gap, so the index there is the real part of a complex one, which we haven't tested and which can change fast with the wavelength. The mean index rises by 0.7298 from 656 to 486 nm, for an Abbe number of 3.6, which doesn't count, since the crystal absorbs at or near those wavelengths.", "Sunlight (AM1.5G) offers 14.7 mA/cm² above the band gap of 2.00 eV, of which a film 500 nm thick on a mirror, with no reflection at its front, absorbs 9.1. With only the radiative loss of a perfect absorber with that gap, a film's efficiency would be 14.1%.", "Local fields would lower the index and the absorption most for light polarised perpendicular to its layers. In our tests on four layered semiconductors, that index less the one within the layers was 0.2 to 0.6 too high, so a large birefringence may be half the real one, and a small one many times too small or of the wrong sign. If p, d or f levels of Pb, Te and I form a band edge, spin–orbit coupling mixes them, which can brighten a weak or forbidden transition, though not one that parity forbids, and can shrink the spread between polarisations.", "Spin–orbit coupling, which is left out, narrows the least direct gap by 0.91 eV, and may move the onsets by as much. The absorption at 589 nm could then be much stronger. A solar cell's efficiency could be far from this one.", "The remaining notes are on the crystal's structure and ground state.", "The crystal's relaxation moved far from the starting structure."]}, "run_times": {"this_property": ["HSE06 single point with band energies (5 atoms, 75 k-points, bands at 4 k-points): 12 s on 16 vCPUs (AMD EPYC).", "r²SCAN+rVV10 single point with independent-particle optics (5 atoms, 108 k-points, 73 bands, k·p interpolation between the k-points): 59 s on 4 vCPUs (Intel Xeon).", "r²SCAN+rVV10 single point with independent-particle optics (5 atoms, 108 k-points, 1 k-point for the optics, 12 empty bands): 27 s on 4 vCPUs (Intel Xeon).", "Together these used 8.9 vCPU-minutes."]}}